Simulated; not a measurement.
{"formula": "KPO3", "space_group": "P2_1/c", "property": "orbital make-up of the electronic states", "method": {"name": "r²SCAN, with Löwdin's projections of the states", "program": "our DFT code", "known_error": "In our tests on 61 crystals, our DFT code and VASP agreed within 0.05 eV on a centre and 1 point on a share nine times in ten, but another choice of orbitals often changes a share by 10 to 60% of itself, and typically moves a centre by 0.1 eV, or by 0.3 for an early metal's d and 0.7 for a metal's p."}, "notes": ["Our DFT code projects the states on free atoms' orbitals, made orthogonal by Löwdin's method, and our own script averages over energy, so counts and shares are approximate.", "A shell's centre is the mean energy of the middle 80% of its filled states, over all its element's atoms, and its marks are the means around their 10% and 90% points. Its count includes its share of the bonds, so a formally empty shell has one too.", "What a shell has below the lowest energy that is counted, as in the 2s bands of N, O and F, is left out, so its count can be short.", "Energies are from the valence-band top, and states are counted down to −12 eV, or −17 for K 3p. A shell may have gaps between its marks, so its centre is a mean and needn't be a level. Weight in a distant band can pull a mark far out, and the centre too.", "The shares of the highest filled and the lowest empty state are means over any states that are degenerate with them. Those within 0.3 eV can differ, since a flatter band nearby can outweigh that state.", "The remaining notes are on the crystal's structure and ground state.", "The gap in r²SCAN is typically 20 to 30% too narrow, by our tests."], "caution": "Some of these results are doubtful; see the notes after them.", "structure": {"cell": {"a": 11.297, "b": 4.558, "c": 14.083, "beta": 116.81}, "sites": [["K", "4e", 0.0663, 0.2099, 0.3599], ["K", "4e", 0.3942, 0.7384, 0.0657], ["P", "4e", 0.2153, 0.1886, 0.1629], ["P", "4e", 0.3117, 0.6863, 0.3088], ["O", "4e", 0.0818, 0.212, 0.1585], ["O", "4e", 0.1997, 0.7072, 0.3369], ["O", "4e", 0.2367, 0.2395, 0.569], ["O", "4e", 0.2757, 0.6373, 0.6991], ["O", "4e", 0.3228, 0.1368, 0.767], ["O", "4e", 0.4477, 0.7401, 0.8908]], "relaxed_in": "r²SCAN", "starting_structure": "a calculated one from the Materials Project"}, "values": {"filled_shells": {"K 3p": {"electrons_per_atom": 6.0, "centre_eV": -10.58, "lower_mark_eV": -10.7, "upper_mark_eV": -10.4}, "P 3p": {"electrons_per_atom": 1.2, "centre_eV": -5.12, "lower_mark_eV": -9.7, "upper_mark_eV": -1.5}, "O 2p": {"electrons_per_atom": 5.0, "centre_eV": -2.43, "lower_mark_eV": -6.7, "upper_mark_eV": -0.3}}, "shares_within_0.3_eV_of_the_valence_band_top_percent": {"O 2p": 97, "P 3p": 1, "the rest": 2}, "shares_within_0.3_eV_of_the_conduction_band_bottom_percent": {"O 2p": 3, "the rest": 97}, "shares_of_the_highest_filled_state_percent": {"O 2p": 98, "the rest": 2}, "shares_of_the_lowest_empty_state_percent": {"O 2p": 2, "the rest": 98}}, "ground_state": {"method": "r²SCAN", "program": "our DFT code", "energy_above_hull_meV_per_atom": 0, "magnetic_order": "none"}, "notes_on_the_results": {"notes": ["The highest energy at which K 3p holds most of the states is −10.29 eV, with no empty range between that and the next filled states.", "The rest of the states lies in shells that aren't named, such as most elements' outer s, or in no orbital, as between the atoms. At the conduction-band bottom it is so large that the named shells are a poor description. Most metals' empty p shells aren't projected on, so their neighbours' counts and shares take in part of that weight."]}, "run_times": {"this_property": ["Our DFT code, r²SCAN single point with density of states (40 atoms, 54 k-points, 360-point k-mesh for the density of states): 2.1 min on 16 vCPUs (AMD EPYC)."]}}